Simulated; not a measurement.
{"formula": "Mg15Zn", "space_group": "P-6m2", "property": "optical response and colour of a metal", "method": {"name": "r²SCAN", "program": "dft", "known_error": "In our tests on 21 metals, its reflectance near 633 nm missed the measured one by 4 percentage points in the median, but by 19 to 28 in copper, TiN and AuAl₂, and in an earlier test by 38 in VN."}, "notes": ["The spectrum is that of independent particles, without local fields or spin–orbit coupling. The free electrons' damping isn't calculated, but taken as 0.1 eV. The transitions between bands are smeared by 0.1 eV, and their lifetimes, which would smooth peaks and dips, are left out.", "A reflectance is a flat surface's at normal incidence, and the colour is that of its mirror reflection in daylight. They and ε are means over polarisations. The film is free-standing and has that mean ε, and the sunlight is AM1.5G. The sphere is far smaller than the wavelength, and a value for a range is a mean over photon energy.", "The lowest plasmon is taken as the first energy at which ε₁ rises through zero with an ε₂ under 2, or under 5 if that zero is sharp. The strongest peak of energy loss can lie far higher. Over 8 eV ε₁ often grazes zero, so the plasmon can be many eV wide, and another zero could have counted. Its energy hasn't been tested against measurement."], "values": {"unscreened_plasma_energy_of_free_electrons_eV": 6.28, "polarisation_of_plasmon_and_onset": "none, as they are those of the mean ε", "lowest_plasmon_eV": 10.96, "interband_onset_eV": null, "reflectance_percent": {"450 nm": 91, "550 nm": 92, "633 nm": 91, "650 nm": 91}, "permittivity_at_633_nm": {"ε1": -34, "ε2": 9.6}, "interband_ε2": {"0.5 eV": 76, "0.75 eV": 108, "1 eV": 110, "1.25 eV": 52, "1.5 eV": 25, "2 eV": 8.4, "3 eV": 2.3, "5 eV": 0.42}, "plasmonic_quality_−ε1/ε2_at_633_nm": 3.5, "colour_CIELAB": {"L*": 97, "a*": 0, "b*": 0, "C*": 0}, "sunlight_absorbed_by_an_opaque_piece_percent": 11, "daylight_through_a_10_nm_film_percent": 23, "width_of_hyperbolic_range_eV": 0.0, "absorption_of_a_small_sphere_in_water_um2_per_um3": {"400 to 700 nm": 4.1, "700 to 1350 nm": 1.0}, "mean_interband_ε2_from_800_to_2500_nm": 77}, "structure": {"cell": {"a": 6.307, "c": 10.168}, "sites": [["Mg", "1a", 0, 0, 0], ["Mg", "2h", "1/3", "2/3", 0.2479], ["Mg", "3j", 0.5013, 0.4987, 0], ["Mg", "3k", 0.4982, 0.5018, 0.5], ["Mg", "6n", 0.8354, 0.1646, 0.2566], ["Zn", "1b", 0, 0, 0.5]], "relaxed_in": "r²SCAN", "starting_structure": "a calculated one from the Materials Project"}, "ground_state": {"method": "r²SCAN", "program": "dft", "energy_above_hull_meV_per_atom": 19, "magnetic_order": "none"}, "notes_on_the_results": {"notes": ["With the transitions between bands, the lowest plasmon lies at 10.96 eV, where the mean ε₁ rises through zero and ε₂, with the free electrons' part, is 0.09.", "Up to 8 eV, the mean ε₂ of the transitions between bands has a local peak of 127 at 0.9 eV. It is already over 1 at 0.3 eV, the lowest energy that is looked at, so no onset is given. But it falls under 1 higher up. Counting only energies below 5 eV, it stays there longest from 3.84 eV, and that stretch lasts up to 20 eV, as far as is looked. A clear window, in which it stays under 1 just above the plasmon, is looked for only where the plasmon lies under 5 eV.", "The absorption of a small sphere of it in water has no strong, clear peak between 0.5 and 5 eV, but rises to 433 μm² per μm³ by 5 eV. The sphere's plasmon needs ε₁ near −3.5 and a small ε₂."]}, "run_times": {"this_property": ["r²SCAN single point with independent-particle optics (16 atoms, 245 k-points, 187 bands, k·p interpolation between the k-points): 3.2 min on 4 vCPUs (AMD EPYC)."]}}